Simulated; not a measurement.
{"formula": "TiPtSn", "space_group": "F-43m", "property": "relaxed structure and ground state", "method": {"name": "revPBE+D3", "program": "dft", "in_general": "The crystal is relaxed with density functional theory in a plane-wave PAW code, using revPBE+D3, with spin. That is revPBE, a GGA functional, with the D3(BJ) correction for dispersion forces. DFT starts from a learned potential's guess (PET-MAD or PET-OMat) where that lies near the starting structure, and from the starting structure too where the guess goes far. A few collinear magnetic orders are tried wherever a moment survives, and the relaxation keeps the starting symmetry unless such an order lowers it. All this is at 0 K, for perfectly ordered crystals, without zero-point energy, spin–orbit coupling or a Hubbard U."}, "structure": {"cell": {"a": 6.132}, "sites": [["Ti", "4a", 0, 0, 0], ["Pt", "4c", 0.25, 0.25, 0.25], ["Sn", "4b", 0.5, 0.5, 0.5]], "relaxed_in": "revPBE+D3", "starting_structure": "a measured one from the Crystallography Open Database", "before_relaxation": {"space_group": "F-43m", "cell": {"a": 6.16}, "sites": [["Ti", "4a", 0, 0, 0], ["Pt", "4c", 0.25, 0.25, 0.25], ["Sn", "4b", 0.5, 0.5, 0.5]]}}, "values": {"volume_Å3_per_atom": 19.22, "density_g_per_cm3": 10.42, "formation_energy_eV_per_atom": -0.754, "band_gap_eV": 0.84, "least_direct_gap_eV": 1.56, "magnetic_order": "none"}, "measured": ["Measured at an unlisted temperature: a = 6.160 Å (Palstra et al., Journal of Magnetism and Magnetic Materials 67, 331, 1987; COD 1522660). The relaxed volume is 1.4% smaller."], "notes_on_the_results": {"notes": ["Relaxed TiPtSn: space group F-43m, 3 atoms in the primitive cell, 19.22 Å³ per atom, 10.42 g/cm³", "Neighbours: Ti has 4 Pt at 2.66 Å and 6 Sn at 3.07 Å. Pt has 4 Sn at 2.66 Å and 4 Ti at 2.66 Å. Sn has 4 Pt at 2.66 Å and 6 Ti at 3.07 Å.", "Formation energy: −0.754 eV per atom, from ω-Ti (space group P6/mmm; revPBE+D3 puts this form 19 meV per atom lower than hcp Ti), fcc Pt (space group Fm-3m) and white Sn (space group I4_1/amd; revPBE+D3 puts this form 96 meV per atom lower than grey Sn).", "Magnetism: no moments survive from a start with parallel spins.", "Band gap (revPBE+D3): 0.84 eV, indirect, from Γ to X. The least direct gap is 1.56 eV, at a point near k = (0.29, 0.29, 0). Here k is in the reciprocal axes of the conventional cell."]}, "run_times": {"this_calculation": ["revPBE+D3 single point, 3 runs (3 atoms): from 6 s (6×6×6 k-mesh, spin-polarised) to 6 s (9×9×9 k-mesh) on 4 vCPUs (Intel Xeon), summing to 18 s.", "revPBE+D3 relaxation (3 atoms, 7×7×7 k-mesh, 4 steps): 7 s on 4 vCPUs (Intel Xeon).", "revPBE+D3 single point with band energies, 3 runs (3 atoms, 7×7×7 k-mesh): from 5 s (bands at 12 k-points) to 6 s (bands at 73 k-points) on 4 vCPUs (Intel Xeon), summing to 16 s.", "s-dftd3, D3 dispersion energies at several volumes (3 atoms): 2 s on 4 vCPUs (AMD EPYC).", "Together these used 2.9 vCPU-minutes."]}}